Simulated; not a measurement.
{"formula": "Mg2HgZnSe4", "space_group": "I-42m", "property": "Pockels effect", "method": {"name": "r²SCAN perturbation theory for χ⁽²⁾, the Raman tensors and the Born charges, and r²SCAN+rVV10 finite displacements for the vibrations at Γ, in a clamped cell at 0 K and at low optical frequency", "program": "The DFT code, with our own scripts for combining those by Veithen, Gonze and Ghosez's formula", "known_error": "In our tests on ten bulk crystals with gaps over 1.5 eV in r²SCAN, a main entry was typically 16% from the measured one and 0.6 to 1.3 times it, but three or four times off against films of AlN and GaN, and other entries were rougher."}, "notes": ["r is in Voigt's notation, with x, y and z along a, b and c. Symmetry gives the entries that aren't listed, and all change sign in the inverted crystal.", "Each largest value is over all polarisations of the light and directions of the field. The field's sense, which isn't given, is the one that makes r positive, and its parts' signs follow that.", "A field E changes the refractive index n by −n³rE/2.", "A direction in square brackets is a lattice vector's.", "The tests that give the known error had no compound of Hg.", "The values leave out spin–orbit coupling.", "The remaining notes are on the crystal's structure and ground state.", "The gap in r²SCAN+rVV10 is typically 20 to 30% too narrow, by our tests.", "With spin–orbit coupling a gap in r²SCAN+rVV10 is usually too narrow, so it needn't be nearer the real one than the gap without."], "structure": {"cell": {"a": 5.936, "c": 11.681}, "sites": [["Mg", "4d", 0, 0.5, 0.25], ["Hg", "2a", 0, 0, 0], ["Zn", "2b", 0, 0, 0.5], ["Se", "8i", 0.2338, 0.2338, 0.3747]], "relaxed_in": "r²SCAN+rVV10", "starting_structure": "a calculated one from the Alexandria database"}, "values": {"largest_r_pm_per_V": 5.27, "largest_n3r_pm_per_V": 78.6, "largest_n3r_over_the_permittivity_along_the_field_pm_per_V": 8.04, "of_the_largest_r": {"light_polarised": "at θ = 73° from z and φ = 45° from x", "field": "at θ = 24° from z and φ = 45° from x", "electrons_part_pm_per_V": 2.51, "ions_part_pm_per_V": 2.76, "clamped_permittivity_along_the_field": 9.83, "vibrations_that_give_most": [{"frequency_cm-1": 40, "part_pm_per_V": 2.29, "kinetic_energy": "52% on Hg, 24% on Se and 23% on Zn"}, {"frequency_cm-1": 45, "part_pm_per_V": 0.43, "kinetic_energy": "43% on Hg, 43% on Se and 13% on Mg"}]}, "of_the_largest_n3r": {"light_polarised": "along [110]", "field": "along c", "refractive_index": 2.465, "r_pm_per_V": 5.25, "electrons_part_pm_per_V": 2.32, "ions_part_pm_per_V": 2.92, "vibrations_that_give_most": [{"frequency_cm-1": 40, "part_pm_per_V": 2.74, "kinetic_energy": "52% on Hg, 24% on Se and 23% on Zn"}, {"frequency_cm-1": 153, "part_pm_per_V": -0.37, "kinetic_energy": "65% on Se, 19% on Zn and 16% on Hg"}]}, "r_pm_per_V": {"r63": 5.25, "r41": 3.89}, "electrons_parts_pm_per_V": {"r63": 2.32, "r41": 2.5}, "ions_parts_pm_per_V": {"r63": 2.92, "r41": 1.39}, "refractive_indices_for_light_polarised": {"across c": 2.465, "along c": 2.375}}, "ground_state": {"method": "r²SCAN+rVV10", "program": "dft", "energy_above_hull_meV_per_atom": 29, "magnetic_order": "none"}, "notes_on_the_results": {"notes": ["The electrons' response keeps r²SCAN's own gap, which is about 1.7 eV on its k-mesh, though a mesh can miss the band edges. The cell is clamped, as above its acoustic resonances, so the part that a piezoelectric strain adds is left out.", "The ratio of n³r to the clamped permittivity along the field is largest for about the same light and field as n³r."]}, "run_times": {"this_property": ["r²SCAN DFPT Raman tensors and χ⁽²⁾ with their ground state (8 atoms, 4×4×4 k-mesh, 9×9×9 k-mesh for the density and further k-points of its own for the field's response): 6.8 min on 16 vCPUs (AMD EPYC).", "r²SCAN+rVV10 finite-difference Γ-point phonons with their ground state (8 atoms, 75 k-points): 41 s on 16 vCPUs (AMD EPYC).", "r²SCAN DFPT permittivity and Born charges with their ground state (8 atoms, 75 k-points, 7×7×7 k-mesh for the density and further k-points of its own for the field's response): 94 s on 4 vCPUs (AMD EPYC).", "Together these used 2.1 vCPU-hours."]}}